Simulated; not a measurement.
{"formula": "VNi6Sn", "space_group": "P4/mmm", "property": "plasma frequency and Fermi velocity", "method": {"name": "r²SCAN", "program": "The DFT code and BoltzTraP2 26.3.1", "known_error": "In our tests on 28 metals, its plasma frequencies missed the measured ones by 13% in the median and were mostly too high, most of all in the magnets Fe and FeSn, at 1.7 and 2.6 times the measured."}, "notes": ["BoltzTraP2 interpolated the bands from 500 irreducible k-points. The sums over the Fermi surface are at 300 K, without spin–orbit coupling. The plasma frequency is Drude's, unscreened. All electrons are taken to have one mean free path λ, which isn't calculated. Correlations that make electrons heavier are left out."], "values": {"plasma_frequency_eV": 2.73, "rms_fermi_velocity_1e5_m_per_s": 2.35, "resistivity_times_mean_free_path_1e-16_ohm_m2": 17.5, "lowest_plasma_frequency_eV": 2.67, "highest_plasma_frequency_eV": 2.83, "resistivity_times_mean_free_path_along_best_axis_1e-16_ohm_m2": 16.2, "resistivity_times_mean_free_path_along_worst_axis_1e-16_ohm_m2": 18.2}, "structure": {"cell": {"a": 3.614, "c": 7.172}, "sites": [["V", "1a", 0, 0, 0], ["Ni", "1c", 0.5, 0.5, 0], ["Ni", "1d", 0.5, 0.5, 0.5], ["Ni", "4i", 0, 0.5, 0.2316], ["Sn", "1b", 0, 0, 0.5]], "relaxed_in": "r²SCAN", "starting_structure": "a calculated one from the Alexandria database"}, "ground_state": {"method": "r²SCAN", "program": "dft", "energy_above_hull_meV_per_atom": 12, "magnetic_order": "none"}, "notes_on_the_results": {"notes": ["The plasma frequency is 2.67 eV in the ab plane and 2.83 along c, with a root mean square of 2.73. On their own k-mesh, these sums have 0.60 states per eV and atom at the Fermi level.", "The resistivity times λ is 18.2 × 10⁻¹⁶ Ω m² in the ab plane and 16.2 along c, with a harmonic mean of 17.5."]}, "run_times": {"this_property": ["r²SCAN single point with band energies, 2 runs (8 atoms, 486 k-points): 14 s (bands at 90 k-points) and 22 s (bands at 216 k-points) on 4 vCPUs (AMD EPYC).", "r²SCAN single point with band energies, 3 runs (8 atoms, 486 k-points): from 11 s to 15 s (both of those: bands at 320 k-points) on 16 vCPUs (AMD EPYC), summing to 40 s.", "BoltzTraP2, band interpolation and Boltzmann transport, 3 runs (8 atoms, 9 bands): from 6 s (216 irreducible k-points) to 11 s (500 irreducible k-points) on 4 vCPUs (Intel Xeon), summing to 24 s.", "Together these used 15 vCPU-minutes."]}}